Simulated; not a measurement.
{"material": "amorphous Zr₉₀Ba₁₀ oxynitride with 40% N", "nominal_atomic_percent": {"Ba": 3.87, "N": 24.52, "O": 36.77, "Zr": 34.84}, "how_its_cells_were_made": "The learned potential PET-MAD-S 1.6 cooled 6 melts of about 98 atoms (starting temperature 3900 to 4500 K) at 86 to 260 K/ps, with its pressure corrected to DFT's, to 45% of their starting temperature, and then to 300 K in a few ps. VASP, in r²SCAN+rVV10 without spin, then relaxed each glass's atoms and volume at 0 K. Springs kept the hot anions from pairing. So fast a quench leaves more disorder than a real glass has, and the composition may really crystallise or unmix.", "cell": "Number 5 of 6. One cell's values scatter about the glass's.", "atoms_in_the_cell": {"Ba": 4, "N": 24, "O": 36, "Zr": 34}, "structure": {"method": "A learned potential's quench, last relaxed in r²SCAN+rVV10 by our DFT code.", "cubic_cell_side_angstrom": 11.125, "positions_angstrom": {"Ba": [[1.3, 1.79, 3.08], [8.85, 2.53, 8.48], [1.15, 6.46, 3.3], [6.38, 10.64, 2.72]], "N": [[2.48, 8.8, 1.92], [3.99, 0.06, 4.62], [5.25, 9.53, 0.49], [5.14, 1.66, 10.64], [1.81, 0.31, 6.51], [2.7, 3.69, 7.59], [8.48, 3.41, 5.92], [8.91, 3.75, 0.06], [8.18, 9.09, 1.37], [6.27, 5.98, 3.39], [3.4, 4.08, 10.35], [9.3, 10.92, 4.19], [6.2, 7.03, 9.25], [3.64, 7.02, 10.39], [0.05, 9.49, 7.36], [2.86, 9.22, 7.72], [5.67, 4.31, 8.64], [5.15, 6.75, 6.69], [5.53, 9.77, 8.79], [4.07, 2.82, 2.88], [5.29, 4.04, 5.2], [2.55, 6.46, 7.62], [8.04, 8.04, 4.02], [3.3, 5.83, 1.7]], "O": [[0.62, 7.03, 0.35], [10.93, 9.85, 10.02], [1.2, 3.26, 5.18], [8.82, 7.5, 10.25], [6.2, 6.96, 0.72], [7.81, 0.85, 0.79], [8.68, 5.21, 8.74], [6.75, 1.71, 4.26], [5.68, 4.15, 0.85], [2.42, 10.07, 10.4], [0.49, 4.62, 9.94], [10.45, 1.23, 0.29], [10.91, 3.65, 7.4], [1.1, 10.5, 3.91], [2.18, 1.75, 0.57], [9.31, 6.06, 1.44], [7.72, 3.52, 2.56], [3.12, 5.54, 4.57], [4.85, 8.44, 3.36], [4.78, 1.64, 6.82], [0.45, 3.92, 1.41], [7.54, 6.06, 5.82], [10.78, 9.89, 1.52], [11.02, 6.93, 8.75], [8.5, 8.28, 7.16], [10.69, 8.42, 4.7], [3.29, 0.74, 8.68], [9.57, 5.42, 4.03], [11.08, 6.02, 6.16], [7.82, 0.53, 6.94], [0.66, 1.54, 8.95], [10.07, 2.8, 3.67], [8.28, 9.96, 9.53], [2.34, 8.17, 5.0], [5.93, 9.46, 5.92], [10.46, 1.37, 6.16]], "Zr": [[4.25, 2.76, 8.7], [5.19, 5.48, 10.46], [9.25, 10.66, 0.24], [6.03, 7.54, 4.91], [0.6, 2.55, 10.82], [7.68, 7.04, 2.15], [0.02, 10.66, 5.59], [8.53, 1.39, 5.23], [2.22, 5.7, 11.1], [1.11, 8.99, 0.45], [7.11, 9.89, 7.45], [9.73, 5.72, 10.41], [4.43, 4.87, 3.18], [1.4, 10.68, 8.66], [7.26, 2.8, 0.74], [9.86, 8.58, 8.78], [2.91, 9.6, 3.8], [3.88, 10.91, 6.72], [4.85, 2.02, 4.7], [10.4, 3.98, 5.37], [3.95, 2.78, 0.75], [0.9, 5.23, 7.99], [3.84, 5.13, 6.38], [4.41, 10.83, 10.22], [6.89, 5.77, 7.85], [4.24, 7.89, 1.35], [9.62, 9.32, 3.16], [1.32, 2.25, 6.97], [7.21, 4.32, 4.55], [6.82, 8.61, 10.53], [4.22, 7.75, 8.38], [1.48, 8.01, 6.77], [9.28, 7.13, 5.47], [9.68, 4.11, 2.13]]}}, "density": {"method": "The volume that VASP's r²SCAN+rVV10 gave after the learned potential's quench.", "known_error": "It was 4% from the measured density (root mean square) in 45 oxide glasses and dense films.", "g_per_cm3": 5.5}, "thermal_conductivity": {"method": "Calculated by the harmonic theory of Allen and Feldman, in r²SCAN+rVV10 without spin, by our plane-wave PAW DFT code. That relaxed the cell's atoms again at its volume, to 0.003 eV/Å, and found its force constants by perturbation theory, at 500 eV and Γ. They were interpolated to 4×4×4 wavevectors, with the long-ranged forces of the Born charges. A mode's diffusivity sums its couplings to the others by the heat flux, and we gave that sum's delta function a Gaussian's standard deviation of 1.1 meV, which is four spacings of the lower half of the modes. The modes have Bose–Einstein statistics, and the structure is frozen at every temperature. Anharmonicity, the long free paths of sound waves, any electrons' heat and a film's interfaces are left out.", "known_error": "It usually reads low, and it failed its check on films. For about 55 bulk oxide glasses at room temperature, it gave a median 0.8 of the measured value, and 0.65 to 1.1 for eight in ten. About a quarter of those were measured as diffusivities, which we multiplied by our own heat capacities. For 19 oxide and nitride films the median was 0.8 too, but that range was 0.5 to 1.6, and it predicted the changes between one laboratory's films no better than assuming none. In–Zn and In–Ga–Zn oxides read 0.45 to 0.75, and no oxide of Hf or Zr could be checked. Other temperatures are nearly unchecked, and the cold values can be much lower still, as Si₃N₄'s was at 100 K.", "at_300_k_w_per_m_k": 0.901, "along_x_y_and_z_at_300_k_w_per_m_k": [0.845, 0.914, 0.944], "by_temperature_w_per_m_k": {"100 K": 0.462, "150 K": 0.637, "200 K": 0.759, "250 K": 0.843, "300 K": 0.901, "400 K": 0.972, "500 K": 1.01, "600 K": 1.03}}, "dielectric_response": {"method": "Perturbation theory in r²SCAN+rVV10 by our DFT code, on a shifted 2×2×2 mesh, with the ions' part from the harmonic modes at Γ. One soft mode can dominate that part in a cell.", "known_error": "These weren't themselves checked against measurements. In 356 oxide cells both constants were a median 2% above those of a method in VASP, whose static constant erred by about 25% against measured oxides. That one was 1.6 to 1.8 times too high for five of nine films with much La or Zr, and only 0.4 to 0.6 of the four highest measured constants, those of Nb₂O₅, SrTa₂O₆, LaLuO₃ and a bismuth borate.", "electronic_dielectric_constant": 5.83, "static_dielectric_constant": 28.2, "mean_born_charges_e": {"Ba": 2.84, "N": -3.4, "O": -2.74, "Zr": 4.96}}, "notes_on_the_results": {"remarks": ["1 of the 6 melts showed Bragg peaks at first, and ended amorphous only when cooled again, faster."]}, "run_times": ["r²SCAN+rVV10 relaxation, perturbation theory with a field and Allen–Feldman sums in our DFT code (98 atoms): 571 s on 16 vCPUs (AMD EPYC)."]}